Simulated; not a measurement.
{"material": "amorphous As₄₀Ge₂₉Te₃₁", "family": "selector and phase-change alloys", "design": {"base": "Ge", "second": "Te", "second_percent": 31, "third": "As", "third_percent": 40, "fourth": null, "fourth_percent": 0}, "nominal_atomic_percent": {"As": 40.0, "Ge": 29.0, "Te": 31.0}, "method": "One cell of this glass, which learned potentials quenched from the melt and DFT then relaxed. One cell's values scatter about the glass's. The melts were cooled under a load, which was chosen to bring six trial glasses near their measured densities. So fast a quench leaves more disorder than a real glass has, and the composition may really crystallise or unmix. VASP then calculated the cells in r²SCAN+rVV10 at one k-point, without spin. A cell counts as relaxed if no force is over 0.15 eV/Å. A learned potential proposes how the ions follow a strain or a field, and directions in which it slides are pinned. That can leave one cell's modulus a fifth too high. The moduli are Voigt's averages, an upper bound. Neighbours are counted within 0.4 Å of the sum of their covalent radii but not across four-membered rings, and their means are over the atoms. The mean bond length averages each kind of bond's median. The formation energy is from the elements' crystals and molecules, whose runs had their own cutoff and k-meshes, with no correction. The electrons' responses are plain r²SCAN's. The spectrum is of independent electrons on a finer mesh, with the empty bands raised by HSE06's shift. Tauc's line is fitted where α is 100,000 to 400,000 per cm. The index is at 1550 nm, from that spectrum alone. The index leaves out the defects' absorption, below the Tauc gap or under 0.25 eV in r²SCAN. A nearly gapless cell's index can be a fifth from the others'.", "check_against_measurements": {"summary": "Against measurements on chalcogenide films and glasses, this method's mean error, and its root-mean-square error in a change, were: density 3% low and 4% (32 cases, and 1 with no value); Young's modulus 14% low and 20% (32 cases); index 7% high and 11% (18 cases); dielectric constant κ 4% high and 24% (8 cases, and 2 with no value); Tauc gap 22% low and 29% (27 cases). Over amorphous materials of all sorts, they were 1% high and 2% for 50 bond lengths, and 1% high and 13% for 53 coordination numbers. Between like materials the Tauc gap did no better than predicting no change. There were too few cases to judge dielectric constant κ. No formation energy or thermal conductivity was compared.", "properties": {"density": {"bar": "met", "least_change_taken_as_resolved": "10%"}, "Young's modulus": {"bar": "missed, with an error in a change of 20%, against a bar of 13% and 44% for predicting no change", "least_change_taken_as_resolved": "22%"}, "refractive index": {"bar": "missed, with an error in a change of 11%, against a bar of 3.5% and 22% for predicting no change", "least_change_taken_as_resolved": "13%"}, "mean bond length": {"bar": "missed, with an error in a change of 2.7% among films, against a bar of 2% and 22% for predicting no change", "least_change_taken_as_resolved": "4%"}, "mean coordination number": {"bar": "missed, with an error in a change of 13% (15% among films), against a bar of 10% and 69% for predicting no change", "least_change_taken_as_resolved": "17%"}}, "failed": {"Tauc gap, between like materials": "an error in a change of 29%, against a bar of 9% and 24% for predicting no change"}}, "doubts": ["Its gap in r²SCAN is under 0.25 eV on the spectrum's finer mesh, and defect levels often inflate such a cell's ε∞, which here is 15.2."], "atoms_in_the_cell": {"As": 40, "Ge": 29, "Te": 31}, "density_g_per_cm3": 5.124, "youngs_modulus_gpa": 28.222, "mean_coordination": 2.98, "mean_bond_length_angstrom": 2.557, "formation_energy_ev_per_atom": 0.077, "static_dielectric_constant": 21.174, "refractive_index": 4.328, "tauc_gap_ev": 0.416, "bulk_modulus_gpa": 20.801, "shear_modulus_gpa": 11.077, "electronic_dielectric_constant": 15.191, "hse06_gap_between_levels_at_gamma_ev": 0.701, "failures": [], "structure_from_the_learned_potential": {"cubic_cell_side_angstrom": 14.268, "positions_angstrom": {"As": [[1.332, 13.87, 13.864], [13.264, 4.073, 9.6], [3.159, 9.443, 2.247], [4.292, 8.074, 6.764], [7.355, 2.425, 12.93], [2.872, 7.886, 8.794], [0.627, 5.301, 10.991], [4.75, 13.61, 8.599], [6.103, 9.995, 9.737], [8.564, 8.391, 12.133], [3.134, 11.893, 7.845], [13.353, 4.053, 5.885], [7.842, 0.023, 13.418], [13.823, 2.915, 2.31], [2.324, 10.39, 4.409], [2.452, 3.304, 0.453], [4.289, 4.244, 13.367], [9.701, 13.884, 5.688], [13.06, 9.012, 12.331], [3.02, 6.331, 5.469], [4.293, 10.857, 5.858], [0.452, 4.837, 7.768], [3.687, 6.279, 3.043], [0.708, 4.312, 4.081], [5.834, 13.243, 12.368], [5.708, 2.64, 2.603], [11.62, 7.034, 12.591], [0.904, 8.883, 7.603], [3.001, 0.912, 0.903], [1.905, 13.887, 11.453], [13.577, 7.052, 7.856], [7.082, 4.124, 4.014], [0.995, 10.247, 1.249], [9.599, 10.57, 12.764], [11.668, 10.092, 14.088], [4.997, 2.222, 12.157], [0.266, 1.424, 10.912], [2.473, 2.604, 4.512], [6.099, 9.018, 11.994], [12.26, 10.674, 4.919]], "Ge": [[11.819, 12.759, 6.125], [5.564, 3.381, 10.073], [7.989, 6.688, 8.571], [9.463, 0.028, 11.541], [6.376, 6.809, 6.675], [2.707, 10.511, 11.726], [13.404, 5.346, 12.903], [2.096, 3.224, 11.259], [6.465, 11.961, 3.788], [3.559, 3.825, 2.674], [3.702, 10.152, 9.472], [10.272, 6.967, 5.487], [13.289, 0.309, 9.031], [6.162, 11.05, 13.416], [6.371, 12.441, 10.053], [6.169, 6.185, 3.075], [9.788, 13.181, 3.314], [6.164, 0.004, 6.568], [1.395, 1.259, 2.748], [2.363, 11.626, 13.957], [1.528, 8.269, 5.285], [9.6, 2.125, 10.239], [11.642, 6.055, 9.656], [0.612, 8.407, 13.925], [13.419, 0.133, 5.276], [12.262, 1.624, 3.667], [6.283, 3.751, 0.479], [12.652, 6.412, 5.649], [13.331, 1.21, 13.14]], "Te": [[11.249, 9.527, 7.041], [8.165, 10.51, 0.679], [11.258, 1.831, 8.227], [11.558, 14.263, 1.775], [7.843, 12.084, 6.238], [0.732, 1.02, 7.123], [13.787, 7.782, 3.75], [4.543, 11.59, 1.247], [0.685, 13.194, 3.579], [6.528, 5.826, 10.577], [12.493, 11.995, 8.483], [5.688, 4.3, 6.215], [10.541, 5.231, 3.268], [0.373, 11.649, 11.303], [7.131, 8.099, 4.522], [8.937, 12.662, 9.601], [3.288, 3.572, 8.838], [7.505, 14.104, 2.612], [11.075, 7.751, 0.843], [2.734, 8.041, 12.519], [9.286, 8.737, 9.624], [11.694, 3.356, 13.364], [0.398, 6.063, 0.769], [7.429, 2.078, 8.8], [9.913, 5.157, 7.601], [4.339, 13.369, 4.741], [10.19, 10.58, 3.297], [10.071, 2.795, 4.445], [7.264, 6.176, 0.727], [11.782, 13.446, 12.31], [9.856, 4.491, 11.409]]}}, "structure_relaxed_by_dft": {"cubic_cell_side_angstrom": 14.319, "positions_angstrom": {"As": [[1.369, 13.828, 13.954], [13.311, 4.077, 9.588], [3.405, 9.378, 2.252], [4.282, 8.101, 6.725], [7.28, 2.563, 12.845], [2.885, 7.907, 8.761], [0.577, 5.257, 11.065], [4.705, 13.647, 8.591], [6.144, 10.121, 9.804], [8.642, 8.475, 12.169], [3.124, 11.87, 7.871], [13.397, 4.053, 5.906], [7.748, 0.175, 13.401], [13.871, 2.938, 2.388], [2.505, 10.456, 4.34], [2.412, 3.214, 0.5], [4.168, 4.262, 13.437], [9.696, 13.867, 5.76], [13.183, 8.932, 12.418], [2.938, 6.38, 5.453], [4.391, 10.855, 5.93], [0.453, 4.895, 7.774], [3.625, 6.29, 3.043], [0.748, 4.293, 4.141], [5.777, 13.383, 12.378], [5.796, 2.695, 2.55], [11.702, 6.977, 12.608], [0.908, 8.975, 7.603], [3.037, 0.849, 0.969], [1.858, 13.879, 11.516], [13.606, 7.154, 7.84], [7.148, 4.199, 3.967], [1.203, 10.135, 1.285], [9.916, 10.603, 12.614], [11.808, 10.052, 14.182], [4.89, 2.288, 12.163], [0.235, 1.412, 10.998], [2.507, 2.576, 4.546], [6.2, 9.192, 12.077], [12.385, 10.688, 5.036]], "Ge": [[11.834, 12.777, 6.218], [5.475, 3.437, 10.063], [7.975, 6.673, 8.637], [9.454, 0.121, 11.605], [6.384, 6.841, 6.704], [2.636, 10.461, 11.747], [13.443, 5.262, 13.002], [2.085, 3.247, 11.245], [6.489, 11.899, 3.822], [3.589, 3.785, 2.692], [3.73, 10.156, 9.535], [10.308, 7.047, 5.481], [13.262, 0.337, 9.07], [6.36, 11.242, 13.444], [6.355, 12.576, 10.091], [6.119, 6.239, 3.071], [9.893, 13.146, 3.393], [6.226, 14.208, 6.618], [1.378, 1.215, 2.797], [2.475, 11.582, 14.003], [1.509, 8.378, 5.26], [9.578, 2.175, 10.241], [11.654, 6.041, 9.67], [0.682, 8.309, 13.996], [13.44, 0.123, 5.37], [12.303, 1.663, 3.785], [6.251, 3.84, 0.412], [12.701, 6.431, 5.661], [13.369, 1.178, 13.243]], "Te": [[11.407, 9.456, 7.147], [8.58, 11.227, 0.436], [11.26, 1.873, 8.236], [11.539, 0.086, 1.83], [7.906, 11.982, 6.273], [0.716, 1.036, 7.21], [13.789, 7.907, 3.768], [4.673, 11.626, 1.236], [0.572, 13.208, 3.594], [6.398, 5.879, 10.597], [12.513, 12.078, 8.612], [5.668, 4.365, 6.148], [10.562, 5.178, 3.291], [0.308, 11.661, 11.401], [7.179, 8.106, 4.531], [8.942, 12.764, 9.691], [3.197, 3.613, 8.791], [7.577, 14.014, 2.666], [10.98, 7.753, 0.794], [2.704, 7.972, 12.432], [9.251, 8.778, 9.627], [11.699, 3.278, 13.496], [0.378, 6.002, 0.814], [7.383, 2.126, 8.815], [9.933, 5.229, 7.53], [4.403, 13.403, 4.775], [10.385, 10.529, 3.33], [10.067, 2.779, 4.551], [7.171, 6.295, 0.681], [11.748, 13.514, 12.432], [9.955, 4.518, 11.417]]}}, "run_times": ["melt and quench on a learned NEP in LAMMPS, and an anneal on PET-MAD-S 1.6, 6 runs (100 atoms): 694 to 1,064 s each on 4 vCPUs (AMD EPYC, Intel Xeon).", "r²SCAN+rVV10 relaxation in VASP, 6 runs (100 atoms): 718 to 1,250 s each on 16 vCPUs (AMD EPYC).", "r²SCAN response to a field in VASP, 4 runs (100 atoms): 1,714 to 3,455 s each on 16 vCPUs (AMD EPYC, Intel Xeon).", "r²SCAN+rVV10 force constants in VASP, 4 runs (100 atoms): 409 to 916 s each on 16 vCPUs (AMD EPYC, Intel Xeon).", "r²SCAN+rVV10 elastic constants in VASP, 6 runs (100 atoms): 575 to 1,473 s each on 16 vCPUs (AMD EPYC, Intel Xeon).", "HSE06 levels in VASP, 4 runs (100 atoms): 156 to 372 s each on 16 vCPUs (AMD EPYC, Intel Xeon).", "r²SCAN optical spectrum in VASP, 4 runs (100 atoms): 535 to 747 s each on 16 vCPUs (AMD EPYC)."]}